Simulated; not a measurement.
{"formula": "BaSrAl2Ge2", "space_group": "P-3m1", "property": "orbital make-up of the electronic states", "method": {"name": "r²SCAN, with Löwdin's projections of the states", "program": "our DFT code", "known_error": "In our tests on 61 crystals, our DFT code and VASP agreed within 0.05 eV on a centre and 1 point on a share nine times in ten, but another choice of orbitals often changes a share by 10 to 60% of itself, and typically moves a centre by 0.1 eV, or by 0.3 for an early metal's d and 0.7 for a metal's p."}, "notes": ["Our DFT code projects the states on free atoms' orbitals, made orthogonal by Löwdin's method, and our own script averages over energy, so counts and shares are approximate.", "A shell's centre is the mean energy of the middle 80% of its filled states, over all its element's atoms, and its marks are the means around their 10% and 90% points. Its count includes its share of the bonds, so a formally empty shell has one too.", "Energies are from the Fermi level, and states are counted down to −17 eV. A shell may have gaps between its marks, so its centre is a mean and needn't be a level. Weight in a distant band can pull a mark far out, and the centre too.", "Densities of states are of both spins, and are converged to about 5%, except beside narrow peaks and in dips. Those at the Fermi level are averaged over about 0.1 eV, so beside a steep edge they take in its tail.", "The rest of the states lies in shells that aren't named, such as most elements' outer s, or in no orbital, as between the atoms. Most metals' empty p shells aren't projected on, so their neighbours' counts and shares take in part of that weight.", "The empty d shells of Ba and Sr are projected on for the shares, and not for the counts.", "The d shells of Ba and Sr are wide enough to take in part of the neighbours' states, so their weight at the Fermi level can be too high.", "These states are calculated without spin–orbit coupling, which would split Ba 5p."], "values": {"filled_shells": {"Ba 5p": {"electrons_per_atom": 6.0, "centre_eV": -13.9, "lower_mark_eV": -14.1, "upper_mark_eV": -13.4}, "Al 3p": {"electrons_per_atom": 2.5, "centre_eV": -3.21, "lower_mark_eV": -9.4, "upper_mark_eV": -0.4}, "Ge 4s": {"electrons_per_atom": 1.3, "centre_eV": -9.27, "lower_mark_eV": -10.1, "upper_mark_eV": -5.9}, "Ge 4p": {"electrons_per_atom": 3.5, "centre_eV": -2.9, "lower_mark_eV": -5.7, "upper_mark_eV": -1.4}}, "states_at_the_fermi_level_per_eV_per_atom": 0.43, "mean_states_per_eV_per_atom_in_ranges_from_the_fermi_level": {"−1.5 to 0 eV": 0.25, "−0.3 to 0 eV": 0.45, "0 to 0.3 eV": 0.43, "0 to 1.5 eV": 0.45}, "shares_at_the_fermi_level_percent": {"Ba 5d": 30, "Al 3p": 25, "Sr 4d": 23, "Ge 4p": 12, "Ge 4s": 2, "the rest": 8}, "states_at_the_fermi_level_per_eV_per_atom_of_its_element": {"Ba 5d": 0.77, "Sr 4d": 0.59, "Al 3p": 0.32, "Ge 4s": 0.021, "Ge 4p": 0.16}}, "structure": {"cell": {"a": 4.305, "c": 10.084}, "sites": [["Ba", "1a", 0, 0, 0], ["Sr", "1b", 0, 0, 0.5], ["Al", "2d", "1/3", "2/3", 0.2514], ["Ge", "2d", "1/3", "2/3", 0.7286]], "relaxed_in": "r²SCAN", "starting_structure": "a calculated one from the Alexandria database"}, "ground_state": {"method": "r²SCAN", "program": "our DFT code", "energy_above_hull_meV_per_atom": 3, "magnetic_order": "none"}, "notes_on_the_results": {"notes": ["Within 1.5 eV of the Fermi level the density of states, per eV and atom and averaged over about 0.1 eV, is highest (0.54) at +0.95 eV. Within 1.5 eV of the Fermi level it is lowest (0.068) at −1.20 eV."]}, "run_times": {"this_property": ["Our DFT code, r²SCAN single point with density of states, 2 runs (6 atoms, 400 k-points, 2,268-point k-mesh for the density of states): 12 to 13 s each on 16 vCPUs (AMD EPYC).", "Of these, the runs added for the analysis of the shells (methods run: r²SCAN) used 3.2 vCPU-minutes.", "Of these, the runs added for the analysis of the Fermi level (methods run: r²SCAN) used 3.5 vCPU-minutes.", "A calculation may also rest on runs that weren't added for it."]}}